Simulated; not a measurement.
{"formula": "Ba2MoF7", "space_group": "P1", "property": "electric field gradients and quadrupole couplings", "method": {"name": "r²SCAN+U (U = 2.7 eV on Mo)", "program": "dft", "known_error": "In our tests on 74 crystals, none a known magnet or with a U, 83 quadrupole couplings lay typically 10% from the measured ones, but small ones can be far off, and in four salts with nearly degenerate d orbitals Fe's Mössbauer splittings were mostly 1.6 to 3 times too large."}, "notes": ["The gradients are for atoms at rest. Vzz is the tensor's principal value of largest size. A coupling is the size of eQVzz/h, for the isotope's tabulated quadrupole moment Q (Stone, IAEA, INDC(NDS)-0833, 2021). A site's number counts its element's sites in the structure's order.", "The gradients are those of the magnetic state, whose order, uneven filling of the orbitals or slight distortion can give a site a gradient or an asymmetry that the structure's symmetry forbids. Where it makes a site's atoms differ, the largest is given. An NQR line leaves out the hyperfine field of that order, which would split it.", "The remaining notes are on the crystal's structure and ground state.", "The gap in r²SCAN+U may be too narrow, but a U on Mo or W can also open a gap in a crystal that is really a metal.", "r²SCAN+U can choose the wrong magnetic order, or give one to a crystal that really has none."], "caution": "Some of these results are doubtful; see the notes after them.", "values": {"sites": {"Ba1": {"Vzz_1e21_V_per_m2": 11.7, "asymmetry": 0.6, "Vzz_axis": "towards a neighbouring F", "isotope": "137Ba", "quadrupole_coupling_size_MHz": 66.7, "highest_NQR_line_MHz": 35.3}, "Ba2": {"Vzz_1e21_V_per_m2": 10.2, "asymmetry": 0.92, "Vzz_axis": "towards a neighbouring F", "isotope": "137Ba", "quadrupole_coupling_size_MHz": 58.4, "highest_NQR_line_MHz": 33.1}, "Ba3": {"Vzz_1e21_V_per_m2": 9.72, "asymmetry": 0.81, "Vzz_axis": "at 77° to its shortest bond (to F)", "isotope": "137Ba", "quadrupole_coupling_size_MHz": 55.5, "highest_NQR_line_MHz": 30.6}, "Ba4": {"Vzz_1e21_V_per_m2": 9.26, "asymmetry": 0.78, "Vzz_axis": "at 79° to its shortest bond (to F)", "isotope": "137Ba", "quadrupole_coupling_size_MHz": 52.9, "highest_NQR_line_MHz": 29.0}, "Mo1": {"Vzz_1e21_V_per_m2": 6.69, "asymmetry": 0.14, "isotope": "95Mo", "quadrupole_coupling_size_MHz": 3.56, "highest_NQR_line_MHz": 1.06}, "Mo2": {"Vzz_1e21_V_per_m2": 4.12, "asymmetry": 0.87, "isotope": "95Mo", "quadrupole_coupling_size_MHz": 2.19, "highest_NQR_line_MHz": 0.593}, "F1": {"Vzz_1e21_V_per_m2": 1.6, "asymmetry": 0.41}, "F2": {"Vzz_1e21_V_per_m2": -1.0, "asymmetry": 0.86}, "F3": {"Vzz_1e21_V_per_m2": 7.31, "asymmetry": 0.62}, "F4": {"Vzz_1e21_V_per_m2": 6.49, "asymmetry": 0.2}, "F5": {"Vzz_1e21_V_per_m2": 7.19, "asymmetry": 0.6}, "F6": {"Vzz_1e21_V_per_m2": -1.1, "asymmetry": 0.63}, "F7": {"Vzz_1e21_V_per_m2": 6.15, "asymmetry": 0.19}, "F8": {"Vzz_1e21_V_per_m2": 6.06, "asymmetry": 0.21}, "F9": {"Vzz_1e21_V_per_m2": 1.62, "asymmetry": 0.44}, "F10": {"Vzz_1e21_V_per_m2": 6.42, "asymmetry": 0.11}, "F11": {"Vzz_1e21_V_per_m2": 7.55, "asymmetry": 0.37}, "F12": {"Vzz_1e21_V_per_m2": 6.56, "asymmetry": 0.08}, "F13": {"Vzz_1e21_V_per_m2": 7.64, "asymmetry": 0.32}, "F14": {"Vzz_1e21_V_per_m2": 6.63, "asymmetry": 0.1}}}, "structure": {"cell": {"a": 7.261, "b": 7.47, "c": 7.714, "alpha": 77.77, "beta": 60.14, "gamma": 63.35}, "sites": [["Ba", "1a", 0, 0, 0], ["Ba", "1a", 0.1771, 0.3248, 0.3223], ["Ba", "1a", 0.4087, 0.3472, 0.7378], ["Ba", "1a", 0.67, 0.5868, -0.0229], ["Mo", "1a", 0.1206, 0.8385, 0.4818], ["Mo", "1a", 0.6154, 0.8421, 0.4876], ["F", "1a", 0.0249, 0.3222, 0.0758], ["F", "1a", 0.0669, 0.3383, 0.7], ["F", "1a", -0.0296, 0.7372, 0.3797], ["F", "1a", 0.2687, 0.9377, 0.1986], ["F", "1a", 0.2629, 0.9505, 0.5835], ["F", "1a", 0.2775, 0.6212, 0.9921], ["F", "1a", 0.3828, 0.5554, 0.395], ["F", "1a", 0.4966, 0.9303, 0.7728], ["F", "1a", 0.6008, 0.248, 0.0007], ["F", "1a", 0.5744, 0.1249, 0.3851], ["F", "1a", 0.722, 0.7802, 0.2015], ["F", "1a", 0.6811, 0.5569, 0.5914], ["F", "1a", 0.8717, 0.1227, 0.5423], ["F", "1a", 0.9925, 0.744, 0.7711]], "relaxed_in": "r²SCAN+U (U = 2.7 eV on Mo)", "starting_structure": "a guess, made by putting other elements into another crystal's structure, and relaxing or resizing it with learned potentials"}, "ground_state": {"method": "r²SCAN+U", "program": "dft", "energy_above_hull_meV_per_atom": 43, "magnetic_order": "ferrimagnetic", "kind_of_order_is_decided_in_this_method": false}, "notes_on_the_results": {"notes": ["Where the asymmetry is near 1, Vzz's sign and axis say little.", "The remaining notes are on the crystal's structure and ground state.", "The crystal's relaxation moved far from the starting structure.", "The crystal's structure is within 0.1 Å of space group Cc.", "Another structure of this formula, one built by analogy with a form of Ba₂MoO₃F₄, in space group Cc too but with its atoms arranged differently, lies 40 meV per atom below the crystal.", "The magnetic order is undecided, since the runs disagree on how the lowest states rank.", "The magnetic order is in doubt, since the runs that ranked the orders may have filled the orbitals differently.", "An earlier run with moments ended about 40 meV per atom below the ground state that is given, in a state of the electrons that the final runs didn't find again. So the crystal's energy is probably too high by about that, and the differences between its magnetic orders are in doubt.", "The electrons with a U may settle in several states, and this is the lowest that a search found in this cell."]}, "run_times": {"this_property": ["r²SCAN+U single point with electric field gradients (20 atoms, 5×5×5 k-mesh, spin-polarised): 91 s on 16 vCPUs (AMD EPYC)."]}}